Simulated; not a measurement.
{"formula": "CsAg3SeS", "space_group": "P3m1", "property": "orbital make-up of the electronic states", "method": {"name": "r²SCAN+rVV10, with Löwdin's projections of the states", "program": "our DFT code", "known_error": "In our tests on 61 crystals, our DFT code and VASP agreed within 0.05 eV on a centre and 1 point on a share nine times in ten, but another choice of orbitals often changes a share by 10 to 60% of itself, and typically moves a centre by 0.1 eV, or by 0.3 for an early metal's d and 0.7 for a metal's p."}, "notes": ["Our DFT code projects the states on free atoms' orbitals, made orthogonal by Löwdin's method, and our own script averages over energy, so counts and shares are approximate.", "A shell's centre is the mean energy of the middle 80% of its filled states, over all its element's atoms, and its marks are the means around their 10% and 90% points. Its count includes its share of the bonds, so a formally empty shell has one too.", "Energies are from the valence-band top, and states are counted down to −12 eV, or −17 for Cs 5p, Se 4p and S 3p. A shell may have gaps between its marks, so its centre is a mean and needn't be a level. Weight in a distant band can pull a mark far out, and the centre too.", "The shares of the highest filled and the lowest empty state are means over any states that are degenerate with them. Those within 0.3 eV can differ, since a flatter band nearby can outweigh that state.", "The empty d shell of Cs isn't projected on, so the other atoms' shares take in part of that weight.", "These states are calculated without spin–orbit coupling, which would split Cs 5p and Se 4p.", "The remaining notes are on the crystal's structure and ground state.", "r²SCAN+rVV10 puts Cu's and Ag's filled d levels too high, so such a compound's gap is typically 0.6 to 1.1 eV too narrow, and can close."], "caution": "Some of these results are doubtful; see the notes after them.", "structure": {"cell": {"a": 5.92, "c": 5.961}, "sites": [["Cs", "1a", 0, 0, 0], ["Ag", "3d", 0.5006, 0.4994, 0.4809], ["Se", "1b", "1/3", "2/3", 0.7836], ["S", "1c", "2/3", "1/3", 0.1998]], "relaxed_in": "r²SCAN+rVV10", "starting_structure": "a calculated one from the Open Quantum Materials Database"}, "values": {"filled_shells": {"Cs 5p": {"electrons_per_atom": 6.0, "centre_eV": -8.09, "lower_mark_eV": -8.2, "upper_mark_eV": -7.9}, "Ag 4d": {"electrons_per_atom": 9.8, "centre_eV": -3.77, "lower_mark_eV": -4.9, "upper_mark_eV": -2.4}, "Se 4p": {"electrons_per_atom": 4.9, "centre_eV": -2.16, "lower_mark_eV": -5.0, "upper_mark_eV": -0.7}, "S 3p": {"electrons_per_atom": 4.9, "centre_eV": -2.38, "lower_mark_eV": -5.2, "upper_mark_eV": -0.8}}, "shares_within_0.3_eV_of_the_valence_band_top_percent": {"Ag 4d": 32, "Se 4p": 29, "S 3p": 25, "the rest": 14}, "shares_within_0.3_eV_of_the_conduction_band_bottom_percent": {"Se 4p": 6, "S 3p": 4, "Ag 4d": 3, "the rest": 86}, "shares_of_the_highest_filled_state_percent": {"Ag 4d": 33, "Se 4p": 29, "S 3p": 25, "the rest": 12}, "shares_of_the_lowest_empty_state_percent": {"Se 4p": 7, "Ag 4d": 5, "S 3p": 3, "the rest": 85}}, "ground_state": {"method": "r²SCAN+rVV10", "program": "our DFT code", "energy_above_hull_meV_per_atom": 40, "magnetic_order": "none"}, "notes_on_the_results": {"notes": ["The highest energy at which Cs 5p holds most of the states is −7.97 eV, and the next band begins 2.10 eV above that.", "The rest of the states lies in shells that aren't named, such as most elements' outer s, or in no orbital, as between the atoms. At the conduction-band bottom it is so large that the named shells are a poor description. Most metals' empty p shells aren't projected on, so their neighbours' counts and shares take in part of that weight."]}, "run_times": {"this_property": ["Our DFT code, r²SCAN+rVV10 single point with density of states (6 atoms, 5×5×5 k-mesh, 1,210-point k-mesh for the density of states): 10 s on 16 vCPUs (AMD EPYC)."]}}